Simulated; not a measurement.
{"material": "amorphous Si₆₁La₃₉ oxide", "family": "optical oxide films and glasses", "design": {"base": "Si", "second": "La", "second_percent": 39, "third": null, "third_percent": 0, "fourth": null, "fourth_percent": 0}, "nominal_atomic_percent": {"La": 13.9, "O": 64.35, "Si": 21.75}, "method": "One cell of this glass, which learned potentials quenched from the melt and DFT then relaxed. One cell's values scatter about the glass's. Springs kept the hot anions from pairing. So fast a quench leaves more disorder than a real glass has, and the composition may really crystallise or unmix. VASP then calculated the cells in r²SCAN+rVV10 at one k-point, without spin. A learned potential proposes how the ions follow a strain or a field, and directions in which it slides are pinned. That can leave one cell's modulus a fifth too high. The moduli are Voigt's averages, an upper bound. Neighbours are counted within 1.32 times the cation's usual distance to its three nearest anions, and their means are over the cations. The mean bond length averages each kind of bond's median. The formation energy is from the elements' crystals and molecules, with no correction. The electrons' responses are plain r²SCAN's. The spectrum is of independent electrons on a finer mesh, with the empty bands raised by HSE06's shift. Tauc's line is fitted where α is 30,000 to 200,000 per cm, and no gap is given where it ends well below the cells' lowest transitions. The index is at 633 nm, from ε∞ in a finite field, with that spectrum's dispersion.", "check_against_measurements": {"summary": "Against measurements on dense films and bulk glasses of oxides and oxynitrides, this method's mean error, and its root-mean-square error in a change, were: density 1% low and 5% (45 cases); Young's modulus 18% low and 21% (29 cases); index 1% high and 3% (34 cases); dielectric constant κ 3% low and 37% (76 cases); Tauc gap 13% low and 23% (31 cases, and 1 with no value). Over amorphous materials of all sorts, they were 1% high and 2% for 50 bond lengths, and 1% high and 13% for 53 coordination numbers. No formation energy or thermal conductivity was compared.", "properties": {"density": {"bar": "met", "least_change_taken_as_resolved": "12%"}, "Young's modulus": {"bar": "missed, with an error in a change of 21% (23% among films), against a bar of 11% and 64% for predicting no change", "least_change_taken_as_resolved": "26%"}, "refractive index": {"bar": "missed, with an error in a change of 4.1% among films, against a bar of 3.5% and 19% for predicting no change", "least_change_taken_as_resolved": "7%"}, "dielectric constant κ": {"bar": "missed, with an error in a change of 37% (45% among films), against a bar of 15% and 90% for predicting no change", "least_change_taken_as_resolved": "57%"}, "Tauc gap": {"bar": "missed, with an error in a change of 23%, against a bar of 9% and 39% for predicting no change", "least_change_taken_as_resolved": "26%"}, "mean bond length": {"bar": "missed, with an error in a change of 2.7% among films, against a bar of 2% and 22% for predicting no change", "least_change_taken_as_resolved": "4%"}, "mean coordination number": {"bar": "missed, with an error in a change of 13% (15% among films), against a bar of 10% and 69% for predicting no change", "least_change_taken_as_resolved": "17%"}}}, "known_limit": "In the comparison with measurements, five of nine films with much La or Zr had a calculated κ of 1.6 to 1.8 times the measured one, though two of LaLuO₃ had a third too little. So a rise in κ that comes from adding either may not be real.", "atoms_in_the_cell": {"La": 14, "O": 65, "Si": 22}, "density_g_per_cm3": 4.254, "youngs_modulus_gpa": 69.039, "mean_coordination": 5.333, "mean_bond_length_angstrom": 2.123, "formation_energy_ev_per_atom": -3.318, "static_dielectric_constant": 12.89, "refractive_index": 1.757, "tauc_gap_ev": 6.516, "bulk_modulus_gpa": 52.287, "shear_modulus_gpa": 26.97, "electronic_dielectric_constant": 3.036, "hse06_gap_between_levels_at_gamma_ev": 5.984, "failures": [], "structure_from_the_learned_potential": {"cubic_cell_side_angstrom": 11.239, "positions_angstrom": {"La": [[7.224, 8.183, 6.044], [1.616, 2.205, 9.603], [4.954, 1.201, 0.008], [10.318, 0.741, 1.261], [6.129, 10.209, 2.609], [8.117, 8.486, 9.828], [4.123, 8.475, 11.194], [2.791, 9.651, 6.791], [5.368, 5.006, 10.632], [3.995, 7.155, 4.069], [8.862, 4.657, 3.026], [8.791, 1.1, 5.314], [4.551, 2.501, 3.945], [0.134, 7.445, 0.702]], "O": [[1.815, 2.183, 4.879], [5.439, 10.162, 0.503], [3.935, 3.174, 9.052], [3.379, 9.173, 2.53], [3.968, 9.081, 8.776], [1.492, 10.843, 1.593], [10.313, 5.247, 1.21], [8.432, 3.025, 1.073], [3.615, 3.284, 6.325], [10.834, 1.006, 3.561], [1.6, 5.104, 1.143], [10.659, 8.047, 5.624], [8.497, 7.215, 2.342], [6.285, 3.736, 4.937], [0.165, 4.618, 10.22], [1.873, 10.94, 4.08], [8.924, 10.551, 9.642], [8.694, 4.551, 10.12], [0.35, 2.703, 0.659], [9.059, 10.102, 6.118], [0.696, 6.407, 3.781], [6.315, 7.888, 8.136], [5.973, 2.238, 2.046], [0.321, 0.145, 10.629], [6.621, 2.979, 10.396], [3.881, 0.525, 2.547], [0.082, 9.72, 7.54], [10.497, 1.013, 8.266], [5.592, 1.936, 7.348], [5.908, 7.748, 2.649], [3.898, 6.252, 1.029], [6.853, 5.288, 1.782], [6.293, 10.699, 6.92], [5.997, 0.261, 9.457], [10.006, 6.864, 10.102], [8.301, 2.388, 3.426], [7.9, 5.395, 6.441], [10.197, 5.371, 5.349], [6.286, 0.624, 4.544], [7.898, 0.513, 1.547], [11.084, 3.923, 3.433], [0.158, 0.482, 5.934], [5.892, 6.325, 5.266], [1.239, 2.952, 7.503], [9.278, 3.111, 6.27], [1.685, 9.009, 11.009], [3.774, 3.65, 0.624], [1.906, 8.378, 4.842], [3.998, 7.573, 6.723], [10.053, 5.116, 7.987], [4.375, 6.633, 9.385], [5.395, 9.385, 4.915], [9.119, 1.901, 10.189], [7.975, 1.13, 7.901], [1.546, 4.671, 5.51], [10.832, 8.499, 3.078], [2.888, 0.262, 10.684], [3.959, 0.195, 5.811], [5.595, 4.562, 7.4], [3.493, 4.698, 3.135], [9.626, 9.118, 0.992], [1.816, 0.294, 8.051], [8.341, 9.597, 3.458], [6.689, 7.322, 0.161], [9.074, 8.106, 7.681]], "Si": [[10.044, 5.324, 9.585], [0.45, 7.91, 4.393], [1.979, 3.24, 6.149], [6.387, 0.694, 8.016], [0.866, 0.891, 4.516], [2.722, 10.642, 2.703], [4.667, 7.711, 8.201], [1.626, 10.632, 11.181], [5.426, 10.908, 5.533], [9.089, 0.751, 9.032], [10.036, 9.021, 6.78], [3.207, 4.86, 1.549], [6.911, 6.885, 1.722], [7.542, 1.985, 2.07], [6.365, 4.94, 5.974], [9.248, 8.709, 2.527], [0.328, 4.977, 4.496], [9.371, 4.657, 6.584], [0.343, 0.112, 7.507], [4.651, 3.229, 7.62], [8.17, 3.129, 10.688], [0.256, 4.292, 0.662]]}}, "structure_relaxed_by_dft": {"cubic_cell_side_angstrom": 11.204, "positions_angstrom": {"La": [[7.197, 8.193, 6.019], [1.616, 2.227, 9.576], [4.938, 1.199, 0.002], [10.273, 0.713, 1.237], [6.103, 10.171, 2.596], [8.073, 8.484, 9.804], [4.099, 8.448, 11.154], [2.82, 9.64, 6.755], [5.349, 4.982, 10.618], [3.979, 7.122, 4.047], [8.817, 4.633, 3.034], [8.791, 1.089, 5.301], [4.524, 2.492, 3.938], [0.132, 7.422, 0.718]], "O": [[1.802, 2.168, 4.852], [5.45, 10.114, 0.489], [3.921, 3.151, 9.037], [3.354, 9.118, 2.485], [3.955, 9.042, 8.744], [1.469, 10.796, 1.564], [10.26, 5.234, 1.216], [8.404, 3.011, 1.068], [3.595, 3.275, 6.31], [10.79, 0.975, 3.538], [1.582, 5.104, 1.164], [10.624, 8.009, 5.621], [8.468, 7.19, 2.347], [6.258, 3.721, 4.928], [0.155, 4.595, 10.203], [1.877, 10.887, 4.05], [8.901, 10.546, 9.643], [8.649, 4.573, 10.079], [0.36, 2.684, 0.674], [9.037, 10.071, 6.139], [0.711, 6.4, 3.75], [6.297, 7.858, 8.12], [5.942, 2.222, 2.033], [0.317, 0.157, 10.555], [6.602, 2.968, 10.347], [3.872, 0.51, 2.506], [0.099, 9.667, 7.548], [10.47, 1.01, 8.209], [5.579, 1.938, 7.321], [5.894, 7.734, 2.638], [3.878, 6.254, 1.063], [6.817, 5.257, 1.787], [6.26, 10.664, 6.889], [5.974, 0.248, 9.423], [9.98, 6.864, 10.08], [8.273, 2.38, 3.421], [7.889, 5.372, 6.427], [10.162, 5.361, 5.297], [6.291, 0.626, 4.51], [7.865, 0.494, 1.555], [11.063, 3.904, 3.391], [0.182, 0.432, 5.908], [5.9, 6.317, 5.242], [1.211, 2.932, 7.476], [9.292, 3.098, 6.254], [1.662, 8.965, 10.945], [3.749, 3.642, 0.642], [1.912, 8.359, 4.845], [3.988, 7.528, 6.69], [10.053, 5.126, 7.953], [4.353, 6.591, 9.359], [5.325, 9.37, 4.899], [9.12, 1.937, 10.135], [7.953, 1.132, 7.87], [1.535, 4.661, 5.491], [10.796, 8.492, 3.092], [2.894, 0.237, 10.647], [3.948, 0.27, 5.76], [5.571, 4.563, 7.387], [3.468, 4.695, 3.16], [9.579, 9.128, 1.021], [1.839, 0.292, 8.025], [8.288, 9.545, 3.507], [6.668, 7.279, 0.149], [9.034, 8.059, 7.675]], "Si": [[10.02, 5.327, 9.553], [0.456, 7.89, 4.393], [1.96, 3.226, 6.125], [6.37, 0.695, 7.988], [0.865, 0.867, 4.49], [2.706, 10.593, 2.663], [4.652, 7.665, 8.171], [1.608, 10.59, 11.113], [5.403, 10.899, 5.498], [9.077, 0.766, 8.998], [10.013, 8.974, 6.789], [3.184, 4.858, 1.57], [6.891, 6.856, 1.716], [7.513, 1.974, 2.068], [6.356, 4.931, 5.962], [9.211, 8.689, 2.552], [0.337, 4.964, 4.453], [9.368, 4.651, 6.559], [0.362, 0.096, 7.49], [4.634, 3.225, 7.598], [8.152, 3.14, 10.647], [0.245, 4.273, 0.688]]}}, "run_times": ["melt and quench on the learned potential PET-MAD-S 1.6, 6 runs (101 atoms): 4,089 to 7,186 s each on 4 vCPUs (AMD EPYC, Intel Xeon).", "r²SCAN+rVV10 relaxation in VASP, 6 runs (101 atoms): 298 to 804 s each on 16 vCPUs (Intel Xeon).", "r²SCAN response to a field in VASP, 4 runs (101 atoms): 1,411 to 2,591 s each on 16 vCPUs (AMD EPYC, Intel Xeon).", "r²SCAN+rVV10 force constants in VASP, 4 runs (101 atoms): 928 to 1,585 s each on 16 vCPUs (AMD EPYC, Intel Xeon).", "r²SCAN+rVV10 elastic constants in VASP, 6 runs (101 atoms): 877 to 2,044 s each on 16 vCPUs (AMD EPYC, Intel Xeon).", "HSE06 levels in VASP, 4 runs (101 atoms): 249 to 333 s each on 16 vCPUs (AMD EPYC, Intel Xeon).", "r²SCAN optical spectrum in VASP, 4 runs (101 atoms): 681 to 1,218 s each on 16 vCPUs (AMD EPYC)."]}